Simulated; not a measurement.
{"formula": "Fr2BaNb2O7", "space_group": "C2/m", "property": "refractive index and optical absorption", "method": {"name": "r²SCAN by independent particles, moved to HSE06's gap, without excitons, local fields, phonons or spin–orbit coupling", "program": "dft", "known_error": "In our tests on 54 crystals with direct gaps over 1.2 eV, it missed the refractive index measured below the gap by 3% on average, while Abbe numbers were about a quarter too high, and absorption near the edge was often only half the measured."}, "notes": ["The onsets share the error of HSE06's gap. In our tests on 25 oxides of early transition metals to which it gave 2 to 4 eV, HSE06 missed the measured gap, mostly an edge of absorption, by 0.4 eV on average, and was usually too wide.", "The remaining notes are on the crystal's structure and ground state.", "Nearly all the compounds of Fr from which the hull is built are copies of like elements' compounds, so a missing competing phase is likelier than usual.", "The gap in r²SCAN is typically 20 to 30% too narrow, by our tests."], "caution": "Some of these results are doubtful; see the notes after them.", "structure": {"cell": {"a": 5.809, "b": 5.794, "c": 12.775, "beta": 102.87}, "sites": [["Fr", "4i", 0.1902, 0, 0.376], ["Ba", "2a", 0, 0, 0], ["Nb", "4i", 0.3945, 0, 0.8293], ["O", "2b", 0, 0.5, 0], ["O", "4i", 0.3473, 0, 0.6823], ["O", "8j", 0.1776, 0.2478, 0.8408]], "relaxed_in": "r²SCAN", "starting_structure": "a guess, made by putting other elements into another crystal's structure, with its cell estimated from like compounds, by learned potentials and a fit to DFT's volumes"}, "values": {"refractive_index_at_long_wavelengths": 2.06, "electronic_permittivity": 4.25, "refractive_index_at_589_nm": 2.11, "refractive_index_at_589_nm_by_polarisation": {"nearly perpendicular to the bc plane": 2.06, "along b": 2.11, "at 9° from c": 2.17}, "birefringence_at_long_wavelengths": 0.098, "birefringence_at_589_nm": 0.106, "abbe_number": 27, "onset_of_direct_absorption_at_1_per_μm_eV": 4.58, "onset_above_band_gap_eV": 1.09, "onset_of_direct_absorption_at_10_per_μm_eV": 4.89, "direct_absorption_at_589_nm_per_μm": 0, "efficiency_of_an_ideal_solar_cell_0.5_μm_thick_by_direct_absorption_percent": 0.0}, "ground_state": {"method": "r²SCAN", "program": "dft", "energy_above_hull_meV_per_atom": 3, "magnetic_order": "none"}, "notes_on_the_results": {"notes": ["Every transition is moved up by 0.97 eV, which makes the least direct gap 3.99 eV, as in HSE06. The band gap in HSE06 is 3.49 eV, and without phonons nothing is absorbed between the two.", "The transition across r²SCAN's least direct gap, at Γ, is weak: its Kane energy 2|p|²/m is 0.01 eV, as a mean over polarisations. That is summed over the 2 transitions within about 0.03 eV of the lowest. The first transition at that point whose mean Kane energy is 1 eV or more lies 0.62 eV higher.", "Direct absorption that is under 1 per μm, but can still matter in a thick piece, begins at the least direct gap of 3.99 eV.", "Some polarisation reaches 1 per μm at 4.17 eV, and at 4.87 eV all of them do, a spread of 0.70 eV. The first polarisation lies along b and the last perpendicular to the ab plane, 90° apart. In between, the strongest absorption falls back to 1.4 per μm, at 4.54 eV.", "Up to 11 eV, the mean ε₂, smoothed by 0.1 eV, has peaks of 6.7 at 6.5 eV and 4.3 at 9.6 eV.", "Spin–orbit coupling, which is left out, narrows the least direct gap by 0.09 eV, and may move the onsets by as much."]}, "run_times": {"this_property": ["HSE06 single point with band energies (12 atoms, 48 k-points, bands at 3 k-points): 20 s on 16 vCPUs (Intel Xeon).", "r²SCAN single point with independent-particle optics, 2 runs (12 atoms, 98 k-points): 15 s (1 k-point for the optics, 36 empty bands) and 6.6 min (58 empty bands, k·p interpolation between the k-points) on 4 vCPUs (AMD EPYC).", "Together these used 33 vCPU-minutes."]}}